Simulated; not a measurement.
{"formula": "Bi4Ti3O12", "space_group": "Pc", "property": "point defect", "of": {"defect": "Al on Ti's site", "site": ["Ti", "2a", 0.5814, 0.2524, 0.3573]}, "method": {"name": "r²SCAN supercell at one k-point, searched from several starting structures in PBEsol, corrected for its size, and set against HSE06's band edges", "program": "VASP 6.6.1, with our DFT code for the band edges and the permittivity, and pydefect 0.10.1 for the correction", "known_error": "Twenty-four acceptors' levels were 0.26 eV from measured ones on average, and mostly too deep; formation energies were 0.5 eV off for Schottky and Frenkel pairs, nearly all in halides, and a like calculation of neutral oxygen vacancies was 0.8 eV off."}, "notes": ["This Al has no valence electron left to give once the defect's charge is −1, so at +3 the further holes are on the host's atoms. Only the nearest neighbours are listed, so longer bonds may be left out. In such a compound of Bi and Ti, HSE06's gap may be too wide as well as too narrow, and the levels' depths err with it. The edges' error also passes into the formation energies of charged states, and of those with a shallow or localised carrier.", "The remaining notes are on the crystal's structure and ground state.", "With spin–orbit coupling a gap in r²SCAN is usually too narrow, so it needn't be nearer the real one than the gap without."], "caution": "The crystal's structure or ground state is in some doubt; see the notes after the results.", "values": {"host_band_gap_eV": 3.83, "stable_charges": [3, -1], "further_charges_may_be_stable": true, "transition_levels": [{"charges": "+3/-1", "above_valence_band_eV": 0.59, "below_conduction_band_eV": 3.24}], "formation_energy_with_fermi_level_at_valence_band_top_eV": {"+3": -0.38, "+2": 0.31, "+1": 0.96, "-1": 1.98}, "formation_energy_with_fermi_level_in_mid_gap_eV": 0.06, "growth_for_these_energies": {"favours_the_defect": "most", "chemical_potentials_from_elements_at_0_K_eV": {"Al": -6.71, "Ti": -7.99}, "in_equilibrium_with": ["O₂ gas at 1000 K and 1 bar", "solid Bi₁₂TiO₂₀ from the Materials Project", "solid Bi₂Al₄O₉ from the Materials Project"]}}, "structure": {"cell": {"a": 16.789, "b": 5.41, "c": 5.464, "beta": 99.33}, "sites": [["Bi", "2a", 0, 0.227, 0], ["Bi", "2a", 0.154, 0.2712, 0.5815], ["Bi", "2a", 0.4459, 0.2464, 0.7437], ["Bi", "2a", 0.7114, 0.25, 0.8803], ["Ti", "2a", 0.3225, 0.2508, 0.2317], ["Ti", "2a", 0.5814, 0.2524, 0.3573], ["Ti", "2a", 0.8346, 0.252, 0.49], ["O", "2a", 0.0782, 0.4896, 0.8176], ["O", "2a", 0.0784, 0.01, 0.3177], ["O", "2a", 0.2183, 0.3041, 0.1861], ["O", "2a", 0.3347, 0.0352, 0.5378], ["O", "2a", 0.3584, 0.4838, 1.0006], ["O", "2a", 0.4656, 0.1856, 0.348], ["O", "2a", 0.5661, 0.4633, 0.6677], ["O", "2a", 0.6004, 0.0267, 0.1244], ["O", "2a", 0.6983, 0.3229, 0.4671], ["O", "2a", 0.8001, 0.0282, 0.2177], ["O", "2a", 0.8276, 0.4515, 0.8026], ["O", "2a", 0.9397, 0.191, 0.5527]], "relaxed_in": "r²SCAN", "starting_structure": "a calculated one from the Materials Project"}, "ground_state": {"method": "r²SCAN", "program": "our DFT code", "energy_above_hull_meV_per_atom": 0, "magnetic_order": "none"}, "notes_on_the_results": {"notes": ["Charges from +3 to −1 were calculated, in a supercell of 152 atoms whose images lie 10.9 Å apart. There, at one mean-value k-point, away from Γ, VASP relaxed 21 defect structures with PBEsol, and then, with r²SCAN, the best at each charge that the defect held. A relaxation stops, often at its first step in the second functional, once it is predicted to gain under 4 meV more in the first or 8 meV in the second, and that gain is counted. One that runs out of steps may have up to 50 meV left. The size correction (after Kumagai and Oba) uses a static permittivity of 51 to 102 by axis. Of three sites it is on the one that is lowest at a charge of −1, by 0.21 and 0.24 eV in PBEsol. Its other charges were started only there, and on another site its levels may differ.", "Aligned by the mean electrostatic potential, HSE06's valence-band top lies 0.55 eV below r²SCAN's, and its conduction-band bottom 0.50 eV above r²SCAN's, whose gap is 2.77 eV with the supercell's settings. These values leave out spin–orbit coupling, which narrows the ground state's gap by 0.13 eV. Unless it is said below, a deep level stays put while those edges move, so its depth changes by that edge's shift.", "The level (+3/−1) is where those two charges cross, but the charge 0 may be stable between them, since the search for a trapped hole found only one that has at most a quarter of its orbital on any one atom, and whose depth this method can't give. Such a carrier can still be a small polaron that one atom shares with its neighbours. By r²SCAN or r²SCAN+rVV10, with the self-interaction taken out, most that we examined had over two thirds of their orbital on seven atoms. Whatever that state's energy, the charges +1 and −1 cross 0.51 eV above the valence-band top and 3.32 eV below the conduction-band bottom, so the acceptor level is at least that deep. The charge of +3 may not be stable at all, since the state at a charge of 0 may lie lower.", "At a charge of −1, it has 6 O at 1.88 to 1.98 Å, where Ti had 6 O at 1.83 to 2.09 Å. At a charge of +3, it has 6 O at 1.80 to 1.95 Å, where Ti had 6 O at 1.83 to 2.09 Å, and lies 0.4 Å off the site, and one O atom has moved 1.1 Å off its site, and two O have formed a bond of 1.47 Å.", "These further numbers aren't settled. A state at a charge of 0 isn't counted, since a carrier might trap itself more deeply. If it is counted, then by r²SCAN's own states, at +3, +2, +1, 0 and −1, the metastable (0/−1) lies 0.07 eV above the valence-band top, and (+3/−1) lies 0.59 eV above the valence-band top. A carrier in a wide orbital is counted from its band edge there, and moves with it from r²SCAN to HSE06. The energy of a hole in a wide orbital depends on the cell. At its one k-point, the perfect crystal's highest filled level lies 0.06 eV below the valence-band top. At a charge of 0 the search for a trapped hole found one that is bound by 0.45 eV, but only 22% of it lies on its leading atom. The distortion that traps the hole costs 0.63 eV, so that its light would peak at 2.75 eV.", "O₂ is taken as no richer than at 1000 K and 1 bar, and all else is at 0 K. With the Fermi level less than 0.13 eV above the valence-band top, or less than 1.86 eV below the conduction-band bottom, its energy is below zero, so it would form until it had pushed the Fermi level back.", "The remaining notes are on the crystal's structure and ground state.", "The ground state's band edges weren't searched for again with spin–orbit coupling, so its gap with that may be too wide.", "Without spin–orbit coupling, a wide gap in r²SCAN of an oxide of Bi is typically within about 10% of the measured edge of absorption."]}, "run_times": {"this_property": ["Our DFT code, r²SCAN single point (38 atoms, 24 k-points): 41 s on 4 vCPUs (AMD EPYC).", "Our DFT code, HSE06 single point with band energies (38 atoms, 30 k-points, bands at 4 k-points): 5.2 min on 32 vCPUs (AMD EPYC).", "Our DFT code, r²SCAN single point with band energies (38 atoms, 50 k-points, bands at 4 k-points): 23 s on 16 vCPUs (AMD EPYC).", "Our DFT code, r²SCAN DFPT Γ-point phonons, permittivity and Born charges with their ground state (38 atoms, 40 k-points, further k-points of its own for the field's response): 6.8 min on 16 vCPUs (AMD EPYC).", "Our DFT code, r²SCAN DFPT Γ-point phonons with their ground state (38 atoms, 120 k-points): 25 min on 16 vCPUs (AMD EPYC).", "pydefect, finite-size charge corrections, 31 runs: 2 to 13 s each on 4 vCPUs, summing to 2.2 min.", "Its runs, timed or not, include those on the perfect crystal, and any on an element, but not those behind its hull of competing phases."]}}